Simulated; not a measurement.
{"formula": "HgSbI", "space_group": "C2/m", "property": "band gap", "method": {"name": "HSE06, without phonons or spin–orbit coupling, but for the values that name the coupling", "program": "dft", "known_error": "In our tests on 150 semiconductors to which it gave 1 to 4 eV, HSE06 missed the measured gap by 0.3 eV on average, and was up to about 1 eV too narrow in ionic ones."}, "notes": ["HSE06's band edges were sought on its k-mesh, at points where the ground state's bands lie at or near their edges, and where its own levels pointed to a narrower gap. So a place that symmetry doesn't fix is usually taken from those bands, and is only rough.", "The change that spin–orbit coupling makes to the gap is from HSE06 made self-consistent with it.", "In our tests on 16 gaps under 4 eV, HSE06 with the coupling was 0.2 eV narrower than measured on average, and it can be 1 eV narrower in an ionic crystal.", "Coordinates of k are in the reciprocal axes of the conventional cell."], "values": {"band_gap_eV": 1.31, "gap_type": "indirect", "valence_top_at": "Γ", "conduction_bottom_at": "zone-boundary point k = (1, 0, 0)", "least_direct_gap_eV": 1.74, "least_direct_gap_at": "near k = (0.63, 0, 0.02)", "band_gap_with_spin_orbit_eV": 1.25, "least_direct_gap_with_spin_orbit_eV": 1.62}, "structure": {"cell": {"a": 13.755, "b": 4.169, "c": 8.076, "beta": 114.31}, "sites": [["Hg", "4i", 0.1435, 0, 0.111], ["Sb", "4i", 0.1713, 0, 0.4616], ["I", "4i", 0.4027, 0, 0.1689]], "relaxed_in": "r²SCAN+rVV10", "starting_structure": "a calculated one from the Alexandria database"}, "ground_state": {"method": "r²SCAN+rVV10", "program": "dft", "energy_above_hull_meV_per_atom": 29, "band_gap_eV": 0.97, "band_gap_with_spin_orbit_eV": 0.91, "magnetic_order": "none"}, "run_times": {"this_property": ["HSE06 single point with band energies, 2 runs (6 atoms, bands at 3 k-points): 10 s (20 k-points) and 24 s (80 k-points) on 16 vCPUs (Intel Xeon).", "HSE06+SOC single point with band energies (6 atoms, 20 k-points, bands at 3 k-points): 63 s on 16 vCPUs (Intel Xeon).", "Together these used 26 vCPU-minutes."]}}